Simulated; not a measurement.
{"formula": "MgV2Co3Sb3", "space_group": "Cc", "property": "magnetic ground state among collinear orders", "method": {"name": "r²SCAN", "program": "dft", "known_error": "On insulators without a U in our tests, it told rightly whether a magnet has a net moment or is an antiferromagnet in 124 of 135, missed measured ordered moments by 0.4 μB on average, and gave an order to 9 of 22 that really have none. Its competing phases and elements may have used any of our builds. Put on one zero, their energies agreed within 0.13 meV per atom in nine of ten, but about one magnetic run in fifty ended in another state."}, "notes": ["The values leave out spin–orbit coupling."], "caution": "Some of these results are doubtful; see the notes after them.", "values": {"magnetic_order": "none", "kind_of_order_is_decided_in_this_method": true, "net_moment_μB_per_formula_unit": 0.0}, "structure": {"cell": {"a": 7.123, "b": 12.322, "c": 7.137, "beta": 109.56}, "sites": [["Mg", "4a", 0, 0.0841, 0], ["V", "4a", 0.0009, 0.2497, 0.4914], ["V", "4a", 0.4909, 0.0842, 0.4917], ["Co", "4a", 0.1033, 0.416, 0.3605], ["Co", "4a", 0.1278, 0.2599, 0.8604], ["Co", "4a", 0.1396, 0.0962, 0.3879], ["Sb", "4a", 0.2414, 0.0825, 0.7526], ["Sb", "4a", 0.2505, 0.2542, 0.2382], ["Sb", "4a", 0.2506, 0.4207, 0.7409]], "relaxed_in": "r²SCAN", "starting_structure": "a calculated one from the Open Quantum Materials Database"}, "ground_state": {"method": "r²SCAN", "program": "dft", "energy_above_hull_meV_per_atom": 0}, "notes_on_the_results": {"notes": ["No moments survive from a start with parallel spins.", "Without spin–orbit coupling, a narrow gap in r²SCAN of a compound of Sb, Te, Hg or Tl can be too wide as well as too narrow."]}}